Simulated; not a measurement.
{"formula": "LiTi2(PO4)3", "space_group": "R-3c", "property": "Seebeck coefficient against doping and temperature", "of": {"carriers": "electrons"}, "method": {"name": "Boltzmann equation at a constant relaxation time, on HSE06's bands with spin–orbit coupling, as our own script fitted them to its levels and r²SCAN's", "program": "The DFT code and BoltzTraP2 26.3.1", "known_error": "In our only tests with gaps over 1 eV in r²SCAN, on three oxides and TiCoSb, whose gaps reach 2.2 eV, it fell short of all 14 measured coefficients, typically by a third."}, "notes": ["BoltzTraP2 interpolated the bands from 39 k-points that symmetry leaves distinct, and misses further points near the edges by about 2 meV.", "Each mass is that of one parabolic band with as many electrons and the same conductivity or Seebeck coefficient.", "The values without an axis are for grains of all orientations side by side.", "While one sign of carrier conducts, the coefficient depends on how the relaxation time changes with energy, and not on its length. The second set of values has scattering in proportion to the density of states, which in doped crystals missed measurements by more, nearly always falling short, and sometimes had the wrong sign.", "Doping only moves the Fermi level in the static crystal's bands, which is crude at 10²¹ per cm³. Phonon drag and polarons are left out, and whether the crystal can be so doped or so heated isn't calculated.", "The remaining notes are on the crystal's structure and ground state.", "The gap in r²SCAN is typically 20 to 30% too narrow, by our tests."], "caution": "Some of these results are doubtful; see the notes after them.", "values": {"net_doping_per_cm3": [1e+18, 1e+19, 1e+20, 1e+21], "seebeck_coefficient_microvolt_per_K": {"300 K": [-759, -561, -362, -160], "600 K": [-824, -626, -428, -232], "900 K": [-866, -668, -470, -273]}, "seebeck_coefficient_with_scattering_by_density_of_states_microvolt_per_K": {"300 K": [-742, -544, -344, -142], "600 K": [-812, -614, -415, -221], "900 K": [-862, -664, -466, -270]}, "seebeck_coefficient_by_axis_microvolt_per_K": {"a": {"300 K": [-756, -557, -358, -159], "600 K": [-834, -635, -437, -243], "900 K": [-874, -676, -477, -281]}, "c": {"300 K": [-764, -566, -366, -160], "600 K": [-812, -613, -415, -216], "900 K": [-854, -656, -458, -261]}}, "conductivity_over_relaxation_time_1e18_per_ohm_m_s": {"300 K": [0.0021, 0.021, 0.21, 1.9], "600 K": [0.0014, 0.014, 0.14, 1.3], "900 K": [0.0011, 0.011, 0.11, 1.1]}, "conductivity_over_relaxation_time_by_axis_1e18_per_ohm_m_s": {"a": {"300 K": [0.0017, 0.017, 0.17, 1.5], "600 K": [0.0012, 0.012, 0.12, 1.1], "900 K": [0.001, 0.01, 0.1, 0.97]}, "c": {"300 K": [0.0027, 0.027, 0.27, 2.6], "600 K": [0.0018, 0.018, 0.17, 1.6], "900 K": [0.0013, 0.013, 0.13, 1.2]}}, "fermi_level_above_the_conduction_band_bottom_eV": {"300 K": [-0.19, -0.13, -0.07, 0.0], "600 K": [-0.41, -0.29, -0.18, -0.05], "900 K": [-0.66, -0.48, -0.3, -0.11]}, "conductivity_mass_in_electron_masses": {"300 K": [14, 14, 14, 15], "600 K": [20, 20, 20, 22], "900 K": [25, 25, 26, 27]}, "seebeck_mass_in_electron_masses": {"300 K": [7.8, 7.8, 7.7, 6.7], "600 K": [6.5, 6.5, 6.5, 6.3], "900 K": [6.0, 6.0, 6.0, 5.9]}, "highest_power_factor_over_relaxation_time_1e10_W_per_m_K2_s": {"300 K": 5.0, "600 K": 6.9, "900 K": 7.9}, "doping_at_that_power_factor_per_cm3": {"300 K": 7e+20, "600 K": 1e+21, "900 K": 1e+21}, "seebeck_coefficient_at_that_power_factor_microvolt_per_K": {"300 K": -190, "600 K": -232, "900 K": -273}, "gap_of_these_bands_eV": 4.32}, "structure": {"cell": {"a": 8.546, "c": 20.785}, "sites": [["Li", "6b", 0, 0, 0], ["Ti", "12c", 0, 0, 0.1409], ["P", "18e", 0.2909, 0, 0.25], ["O", "36f", 0.0009, 0.1878, 0.1899], ["O", "36f", 0.0233, 0.1879, 0.9203]], "relaxed_in": "r²SCAN", "starting_structure": "a measured one from the Crystallography Open Database"}, "ground_state": {"method": "r²SCAN", "program": "dft", "energy_above_hull_meV_per_atom": 0, "magnetic_order": "none"}, "notes_on_the_results": {"notes": ["The electrons are so heavy that they may hop rather than move in bands, which the calculation assumes.", "The bands are r²SCAN's, corrected by a fit to HSE06's own levels at 34 k-points. Near the edges the fit misses a point that is left out of it by about 4 meV, on average.", "The bands have a gap of 4.32 eV, against a gap of 2.99 eV in r²SCAN with spin–orbit coupling.", "Within 0.3 eV of their bottom, the conduction bands have minima at Γ (one valley), at the zone-boundary point k = (0.5, 0, 0.5) (one valley, 0.07 eV higher), at the zone-boundary point k = (0, 0.5, 1) (one valley, 0.13 eV higher), at Γ (one valley, 0.15 eV higher) and further off at other points. Here k is in the reciprocal axes of the conventional cell. Valleys with a barrier of under 15 meV between them count as one.", "The highest power factor is sought among the dopings of 10¹⁷ to 10²¹ per cm³ that give the coefficient the carriers' own sign, and leave the Fermi level within 0.5 eV of the gap. At 600 and 900 K it is still rising at one of those limits."]}, "run_times": {"this_property": ["r²SCAN+SOC single point with band energies, 3 runs (36 atoms, 3×3×3 k-mesh): from 9 s (bands at 4 k-points) to 62 s (bands at 51 k-points) on 16 vCPUs, summing to 1.7 min.", "Gaussian-process model of a hybrid's correction to the bands, 3 runs: 2 to 4 s each on 4 vCPUs (Intel Xeon), summing to 8 s.", "HSE06+SOC single point with band energies, 4 runs (36 atoms, 2×2×2 k-mesh, light settings): from 2.0 min to 3.5 min (both of those: bands at 9 k-points) on 32 vCPUs, summing to 10 min.", "BoltzTraP2, band interpolation and Boltzmann transport (36 atoms, 24 bands, 39 irreducible k-points): 6 s on 4 vCPUs (Intel Xeon).", "BoltzTraP2, band interpolation and search for valleys (36 atoms, 24 bands, 39 irreducible k-points): 4 s on 4 vCPUs (Intel Xeon).", "Together these used 6.0 vCPU-hours."]}}